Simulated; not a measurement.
{"formula": "Lu2Si2O7", "space_group": "C2/m", "property": "point defect", "of": {"defect": "O vacancy", "site": ["O", "2c", 0, 0, 0.5]}, "method": {"name": "HSE06 supercell at one k-point, with the atoms relaxed from where r²SCAN left them after a search in PBEsol, and corrected for its size, with r²SCAN's changes of energy in a larger supercell of 132 atoms", "program": "VASP 6.6.1, with our DFT code for the band gap and the permittivities, and pydefect 0.10.1 for the correction", "known_error": "Seven anion vacancies' levels were 0.5 eV from measured ones on average; those tests had no larger supercell and no relaxation in the hybrid."}, "notes": ["An element's sites are numbered in the order in which the structure lists them.", "The remaining notes are on the crystal's structure and ground state.", "The gap in r²SCAN is typically 20 to 30% too narrow, by our tests."], "caution": "Some of these results are doubtful; see the notes after them.", "values": {"host_band_gap_eV": 6.54, "stable_charges": [2, 0], "further_charges_may_be_stable": true, "transition_levels": [{"charges": "+2/0", "above_valence_band_eV": 4.02, "below_conduction_band_eV": 2.51}]}, "structure": {"cell": {"a": 6.758, "b": 8.831, "c": 4.727, "beta": 102.09}, "sites": [["Lu", "4g", 0, 0.3076, 0], ["Si", "4i", 0.22, 0, 0.4113], ["O", "2c", 0, 0, 0.5], ["O", "4i", 0.3846, 0, 0.7153], ["O", "8j", 0.2362, 0.1515, 0.2197]], "relaxed_in": "r²SCAN", "starting_structure": "a measured one from the Crystallography Open Database"}, "ground_state": {"method": "r²SCAN", "program": "our DFT code", "energy_above_hull_meV_per_atom": 0, "magnetic_order": "none"}, "notes_on_the_results": {"notes": ["Charges from +2 to 0 were calculated, in a supercell of 66 atoms whose images lie 9.5 Å apart. There, at one mean-value k-point, away from Γ, VASP relaxed 22 defect structures with PBEsol, and then, with r²SCAN, the best at each charge that the defect held. A relaxation stops, often at its first step in the second functional, once it is predicted to gain under 4 meV more in the first or 8 meV in the second, and that gain is counted. One that runs out of steps may have up to 50 meV left. The size correction (after Kumagai and Oba) uses a static permittivity of 7.8 to 9.3 by axis. Each of three sites of O had its own search through the charges. The numbers here are for the site O1, on which the defect costs least in r²SCAN, to within 0.1 eV, in mid-gap.", "VASP then relaxed the perfect cell and three of the defect's structures in HSE06, on the same lattice. The perfect cell's atoms moved by up to 0.01 Å, which gained 0.01 eV, and the defect's structures were given the same moves beforehand. The valence-band top is the perfect cell's highest level, moved by r²SCAN's step from its k-point to the true top, and the gap of 6.5 eV is HSE06's by our DFT code.", "With r²SCAN, VASP also relaxed the states that are stable or nearly so in a larger supercell, of 132 atoms whose images lie 12.6 Å apart, and corrected them likewise. That changed their energies by +0.23 eV at +2, +0.07 eV at +1 and −0.03 eV at 0. HSE06 wasn't run in that cell, and its energies at those charges are given the same changes. A still larger cell might move a level by up to as much again, either way.", "As the Fermi level rises through the gap, the defect's charge goes from +2 to 0. (+2/0) lies 4.02 eV above the valence-band top and 2.51 eV below the conduction-band bottom. It takes more than one electron at once (negative U), and there the charge +1 lies 1.05 eV higher. No negative state was found to be stable in the gap.", "Counting from the valence-band top, the study from r²SCAN's energies, in the same gap, has (+2/0) at 3.87 eV.", "At a charge of +2, its 2 nearest Si (at first 1.63 Å away) move about 0.85 Å outwards. At a charge of 0, its 2 nearest Si (at first 1.63 Å away) move about 0.3 Å inwards.", "The defect's own relaxation in HSE06 gained 0.01 eV at +2, 0.02 eV at +1 and 0.01 eV at 0.", "No run was made at a negative charge, since the search stops where PBEsol shows no level of the defect's own for more electrons, so such a state isn't ruled out.", "The levels on the other sites are only for information, and are from r²SCAN's energies in the first supercell, counted from HSE06's valence-band top. On O3 it costs 2.00 eV more in mid-gap, and has (+2/0) at 3.24 eV; (0/−1) at 6.46 eV. On O2 it costs 1.86 eV more in mid-gap, and has (+2/+1) at 2.51 eV; (+1/0) at 3.08 eV.", "HSE06 often makes so wide a gap too narrow, by a few tenths of an eV or, in the widest, by over 2 eV, so levels may lie further from one edge or both than is given, and one just inside the true gap may be missed."]}, "run_times": {"this_property": ["Our DFT code, r²SCAN single point (11 atoms, 75 k-points): 6 s on 4 vCPUs (Intel Xeon 6975P-C).", "Our DFT code, HSE06 single point with band energies (11 atoms, 36 k-points, bands at 4 k-points): 41 s on 16 vCPUs (AMD EPYC).", "Our DFT code, r²SCAN single point with band energies (11 atoms, 144 k-points, bands at 4 k-points): 12 s on 4 vCPUs (AMD EPYC).", "Our DFT code, r²SCAN DFPT Γ-point phonons, permittivity and Born charges with their ground state (11 atoms, 75 k-points, further k-points of its own for the field's response): 27 s on 16 vCPUs (AMD EPYC).", "pydefect, finite-size charge corrections, 28 runs: 1 to 3 s each on 4 vCPUs, summing to 57 s.", "Its runs, timed or not, include those on the perfect crystal, and the semilocal search for the defect's structures."]}}